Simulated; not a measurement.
{"formula": "La12Cu10O31", "space_group": "C2", "property": "Bader charges", "method": {"name": "r²SCAN, with Bader's analysis of the density", "program": "our DFT code", "known_error": "In our tests on over 100 crystals, our DFT code's and VASP's mean charges of an element differed by 0.01 e in the median, and by about 0.3 e at most, in perchlorates, where our DFT code's match a calculation with all the electrons."}, "notes": ["Sites are numbered by element in the order of the structure's list, and are given only where an element's atoms differ by 0.05 e or more.", "A Bader charge is not an oxidation state: in a salt it's usually smaller, and in an alloy it also counts how the atoms share the space.", "Our own script averages the atoms' charges, and gives any maximum of the density on a bond between two like atoms of a non-metal or metalloid to those atoms.", "Electrons between the atoms, as in an electride, count as an atom's unless the density has a maximum there.", "The remaining notes are on the crystal's structure and ground state.", "Without a U, r²SCAN can turn an insulating oxide or halide with moments into a metal.", "r²SCAN can give a metal moments that are too large, or that the real one lacks, and can choose the wrong order."], "caution": "The crystal's structure or ground state is in some doubt; see the notes after the results.", "values": {"mean_charges_e": {"La": 2.14, "Cu": 1.16, "O": -1.2}, "charges_of_unlike_sites_e": {"La1": 2.11, "La2": 2.11, "La3": 2.17, "La4": 2.13, "La5": 2.15, "La6": 2.15, "Cu1": 1.1, "Cu2": 1.13, "Cu3": 1.19, "Cu4": 1.17, "Cu5": 1.18, "Cu6": 1.14, "O1": -1.08, "O2": -1.08, "O3": -1.07, "O4": -1.0, "O5": -1.0, "O6": -1.32, "O7": -1.19, "O8": -1.27, "O9": -1.18, "O10": -1.27, "O11": -1.27, "O12": -1.27, "O13": -1.19, "O14": -1.29, "O15": -1.27, "O16": -1.33, "O17": -1.15}, "mean_basin_volumes_Å3": {"La": 18.5, "Cu": 11.3, "O": 13.6}}, "structure": {"cell": {"a": 6.703, "b": 11.43, "c": 19.933, "beta": 81.99}, "sites": [["La", "4c", -0.0514, 0.0043, 0.1332], ["La", "4c", -0.0514, 0.3367, 0.1333], ["La", "4c", -0.0515, 0.6707, 0.1301], ["La", "4c", 0.1513, 0.68, 0.6336], ["La", "4c", -0.138, 1, 0.4209], ["La", "4c", -0.1531, 0.3477, 0.418], ["Cu", "2a", 0, 0.1707, 0], ["Cu", "2b", -0.5, 0.1845, 0.5], ["Cu", "4c", 0.1183, 0.1701, 0.7333], ["Cu", "4c", 0.3518, 0.9158, 0.7344], ["Cu", "4c", 0.3466, 0.4311, 0.734], ["Cu", "4c", 0.25, 0.9206, 0], ["O", "2a", 0, 0.0006, 0], ["O", "2a", 0, 0.3406, 0], ["O", "2b", 0, -0.1566, 0.5], ["O", "4c", -0.1036, 0.3381, 0.263], ["O", "4c", -0.1055, 1.0037, 0.2626], ["O", "4c", 0.2749, 0.544, 0.5454], ["O", "4c", 0.0223, 0.1679, 0.3378], ["O", "4c", 0.2369, 0.5088, 0.8133], ["O", "4c", 0.3475, 0.1691, 0.5779], ["O", "4c", 0.2362, 0.832, 0.8116], ["O", "4c", 0.1396, 0.8366, 0.0781], ["O", "4c", 0.1398, 0.5043, 0.0782], ["O", "4c", 0.0525, 0.8598, 0.3434], ["O", "4c", 0.1382, 0.1707, 0.0786], ["O", "4c", 0.252, 0.1712, 0.8106], ["O", "4c", 0.3308, 0.8283, 0.5604], ["O", "4c", 0.0343, 0.4975, 0.3374]], "relaxed_in": "r²SCAN", "starting_structure": "a calculated one from the Materials Project"}, "ground_state": {"method": "r²SCAN", "program": "our DFT code", "energy_above_hull_meV_per_atom": 88, "magnetic_order": "ferrimagnetic", "kind_of_order_is_decided_in_this_method": false}, "notes_on_the_results": {"notes": ["The remaining notes are on the crystal's structure and ground state.", "The crystal's relaxation moved far from the starting structure."]}, "run_times": {"this_property": ["Our DFT code, r²SCAN single point with Bader charges (53 atoms, 144 k-points, spin-polarised): 18 min on 16 vCPUs (AMD EPYC)."]}}